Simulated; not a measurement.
{"formula": "Ca2EuSbBr3", "space_group": "P4/mmm", "property": "magnetocrystalline anisotropy and orbital moments", "method": {"name": "r²SCAN with spin–orbit coupling, by second variation with a local stand-in for r²SCAN's exchange–correlation kernel in the spins' response, and then self-consistently", "program": "dft", "known_error": "On insulators of Gd and Eu in our tests, the results that passed our checks missed the measured anisotropy by up to 0.4 meV for each such atom."}, "notes": ["The finest k-mesh has 600 points, with 248 empty bands and a smearing of 0.05 eV.", "The remaining notes are on the crystal's structure and ground state.", "r²SCAN can make the volume of a compound of divalent Eu 5% too small.", "r²SCAN puts europium's filled 4f states too high, so the real gap may be much wider than r²SCAN's.", "The ground state's two gaps alone don't show whether spin–orbit coupling has inverted the bands.", "With spin–orbit coupling a gap in r²SCAN+rVV10 is usually too narrow, unless the bands are inverted, so it needn't be nearer the real one than the gap without.", "r²SCAN+rVV10 can choose the wrong magnetic order, or give one to a crystal that really has none."], "caution": "Some of these results are doubtful; see the notes after them.", "structure": {"cell": {"a": 6.101, "c": 6.229}, "sites": [["Ca", "2e", 0, 0.5, 0.5], ["Eu", "1a", 0, 0, 0], ["Sb", "1b", 0, 0, 0.5], ["Br", "1d", 0.5, 0.5, 0.5], ["Br", "2f", 0, 0.5, 0]], "relaxed_in": "r²SCAN+rVV10", "starting_structure": "a calculated one from the Open Quantum Materials Database"}, "values": {}, "ground_state": {"method": "r²SCAN+rVV10", "program": "dft", "energy_above_hull_meV_per_atom": 21, "magnetic_order": "antiferromagnetic"}, "notes_on_the_results": {"notes": ["None of the figures below is given as a value, since it is an oxide, a chalcogenide or a halide of Eu with under 0.5 eV of gap in r²SCAN, which is often false, as semilocal functionals put Eu's filled f levels too high, and then spoils the anisotropy.", "Spin–orbit coupling is added to the collinear state by second variation, and then self-consistently. In r²SCAN the spin moments within atomic spheres are Eu ±6.88 μB. Without spin–orbit coupling, and on a rough k-mesh, the gap is about 0.4 eV. With the coupling, the narrowest in the self-consistent runs is 0.21 eV.", "The spins come out lying in the plane at right angles to c. Along c they cost 1.07 meV per magnetic atom more, so K = −0.74 MJ/m³, to within about 0.01 from the k-points and their smearing.", "Orbital moments within atomic spheres, in second variation, with the spins along c and then along a, and positive where parallel to the atom's spin: Eu −0.015 and −0.038 μB.", "In the calculated order, spins are parallel out to 6.10 Å, and opposed in all of the Eu–Eu pairs at 6.23 Å and in none at 8.63 Å. The real crystal's pattern can be another."]}, "run_times": {"this_property": ["r²SCAN single point with force-theorem magnetic anisotropy, 2 runs (14 atoms, 75 k-points, spin-polarised): 67 s and 3.4 min (600-point k-mesh for the non-self-consistent bands) on 16 vCPUs (Intel Xeon).", "pymatgen, Ewald sums of magnetic dipoles: 2 s on 4 vCPUs (AMD EPYC).", "r²SCAN+SOC single point, 2 runs (14 atoms, 600 k-points): 23 to 30 min each on 16 vCPUs (Intel Xeon).", "Together these used 15 vCPU-hours."]}}